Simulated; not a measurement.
{"material": "amorphous Sc₂O₃ on monolayer WSe₂", "family": "amorphous insulators on monolayer channels", "design": {"channel": "WSe2", "host": "Sc", "guest": null, "share": 0.3, "nitrogen": 0}, "what": "one periodic stack of amorphous Sc₂O₃ and monolayer WSe₂, with two interfaces", "formula": "Sc50W12H8O79Se24", "method": "A stack is periodic, with one perfect trigonal prismatic sheet of 12 formula units between the two faces of a film of the insulator. The film was melted and quenched alone by the learned potential PET-MAD, with every mass set to 25 u, and four hydrogens on each face, which extra anions balance (two H₂O in an oxide). Restraints kept it within 21 Å, the anions apart, and each hydrogen on an anion near its face. That potential, with D3's dispersion, laid the sheet on the film and set the stack's height. Then r²SCAN+rVV10 relaxed its atoms for up to about eight steps at Γ, and r²SCAN at one other k-point lined up the sheet and the film's middle by the potentials at their atoms. The insulator's edges are medians over 6 cells of the glass alone, which PET-MAD quenched and r²SCAN relaxed. They are from PBE0 with 1/ε∞ of exact exchange, in one snapshot of PET-MAD's zero-point and 300 K vibrations. The sheet is cut from the 2H crystal, as r²SCAN+rVV10 relaxes that. Its edges are the free sheet's in HSE06, each moved as spin–orbit coupling moves r²SCAN's. The code is our DFT code, but for the crystal, the spin–orbit shifts and the glass's ε∞, which are VASP's.", "check_against_measurements": {"summary": "This method failed its check, against 20 barriers for holes by photoemission on MoS₂ and WS₂ of one or more layers. A change of insulator was 1.31 eV off (root mean square), where 0.5 was allowed and predicting no change gives 1.28. The values were 1.0 eV off, and the worst, one each of TiO₂ and ZnO, 2.5 eV. Three changes of channel on silica were 0.95 eV off, against 0.57. Six conduction edges by internal photoemission were from 0.4 eV too low to 1.4 eV too high. These figures are from before hydrogen was tethered to the anions in the melt. The channel's gap, which the barrier for electrons subtracts, is unchecked, as are the density, the permittivity and the bonds.", "properties": {}}, "caveats": ["The barriers rest on the dipoles of the film's faces, which the potential and the assumed amount of hydrogen set, and the standard errors leave that out. The potential feels no long-range field, and nothing keeps a film unpolarised. So a stack's barriers are for the film's middle, between faces whose own can differ by 2 eV. An insulator that is grown on a sheet may meet it quite differently, and its screening of the sheet's gap isn't included.", "A stack has a gap if r²SCAN gives it over 0.3 eV at its one k-point. The others are averaged in, and the mean is unsound if they are the majority.", "By our own rule, a cell is partly crystallised if its cations' strongest Bragg peak is over half a perfect crystal's. Glassy ones have 0.15 to 0.4 of it, and some lie between.", "The hybrid's gaps of these glasses can miss those of real films by about 2 eV either way. Silica's is 9.9 eV against a measured 8.9 (Afanas'ev and Stesmans, 2000).", "The quick quench leaves defects in some films, such as molecules of water, or silicon with under four anions."], "this_stack": {"electron_barrier_ev": 1.539, "hole_barrier_ev": 2.475, "r2scan_gap_at_one_k_point_ev": 2.282}, "mean_of_all_stacks": {"electron_barrier_ev": 1.898, "hole_barrier_ev": 2.117, "percent_with_a_gap": 100.0}, "partly_crystallised": false, "strongest_bragg_peak_of_the_cations": 0.322, "closest_pair_across_without_hydrogen": {"atoms": "Se–O", "angstrom": 2.89}, "hydrogens_on_no_anion": 0, "quench_ps": 13.8, "structure_from_learned_potential": {"lattice_angstrom": [[11.424, 0.0, 0.0], [-5.712, 9.894, 0.0], [0.0, 0.0, 24.408]], "sites_fractional": [["W", 0.1916, 0.7029, 0.0612], ["Se", 0.8569, 0.3682, 0.9939], ["Se", 0.856, 0.3678, 0.1298], ["W", 0.3575, 0.0361, 0.0602], ["Se", 0.0232, 0.7027, 0.9946], ["Se", 0.0241, 0.7017, 0.1292], ["W", 0.1901, 0.2016, 0.0617], ["Se", 0.8565, 0.8679, 0.9932], ["Se", 0.8554, 0.8679, 0.1299], ["W", 0.3569, 0.5344, 0.0612], ["Se", 0.0236, 0.2017, 0.9938], ["Se", 0.0226, 0.2009, 0.1297], ["W", 0.5248, 0.869, 0.0595], ["Se", 0.1893, 0.5346, 0.9935], ["Se", 0.191, 0.5362, 0.1294], ["W", 0.5224, 0.3682, 0.0615], ["Se", 0.1886, 0.0347, 0.9931], ["Se", 0.1912, 0.0347, 0.1295], ["W", 0.6896, 0.7015, 0.0613], ["Se", 0.356, 0.3674, 0.9932], ["Se", 0.356, 0.3686, 0.13], ["W", 0.8562, 0.0345, 0.0612], ["Se", 0.5233, 0.6999, 0.9924], ["Se", 0.5231, 0.703, 0.1286], ["W", 0.6897, 0.2016, 0.0612], ["Se", 0.3564, 0.8683, 0.9919], ["Se", 0.3603, 0.8709, 0.127], ["W", 0.8555, 0.5343, 0.0618], ["Se", 0.5242, 0.2029, 0.9926], ["Se", 0.5228, 0.2013, 0.1292], ["W", 0.0226, 0.8691, 0.0619], ["Se", 0.6899, 0.5344, 0.9933], ["Se", 0.6889, 0.5349, 0.1299], ["W", 0.023, 0.3678, 0.0619], ["Se", 0.6918, 0.0366, 0.9922], ["Se", 0.6886, 0.0342, 0.1287], ["O", 0.0432, 0.8519, 0.4414], ["Sc", 0.4618, 0.3688, 0.6431], ["Sc", 0.1347, 0.1619, 0.5381], ["O", 0.7777, 0.417, 0.7254], ["Sc", 0.7998, 0.2909, 0.5405], ["O", 0.1129, 0.3686, 0.8645], ["O", 0.9943, 0.0066, 0.6808], ["O", 0.1597, 0.7702, 0.5886], ["Sc", 0.5545, 0.341, 0.5185], ["O", 0.4306, 0.3139, 0.4494], ["Sc", 0.8035, 0.6637, 0.3441], ["O", 0.0928, 0.8327, 0.6982], ["O", 0.8336, 0.7544, 0.7365], ["O", 0.5494, 0.2637, 0.818], ["O", 0.2734, 0.1671, 0.3614], ["O", 0.6015, 0.4538, 0.3465], ["Sc", 0.5075, 0.8411, 0.7236], ["O", 0.7703, 0.6803, 0.4259], ["Sc", 0.0217, 0.9374, 0.7528], ["Sc", 0.8496, 0.0993, 0.3308], ["Sc", 0.453, 0.9564, 0.357], ["Sc", 0.3946, 0.2297, 0.761], ["Sc", 0.2601, 0.6337, 0.2701], ["Sc", 0.8685, 0.5828, 0.463], ["O", 0.7994, 0.8172, 0.6095], ["O", 0.1329, 0.4224, 0.291], ["O", 0.0696, 0.528, 0.6593], ["O", 0.0987, 0.2404, 0.6035], ["O", 0.9971, 0.4098, 0.5665], ["Sc", 0.5994, 0.1361, 0.6452], ["O", 0.5162, 0.8409, 0.5575], ["O", 0.9016, 0.3123, 0.7925], ["Sc", 0.11, 0.4837, 0.4912], ["Sc", 0.9357, 0.3798, 0.7121], ["O", 0.8743, 0.982, 0.405], ["O", 0.2466, 0.2881, 0.7624], ["Sc", 0.5368, 0.9951, 0.5022], ["O", 0.8884, 0.6438, 0.6368], ["O", 0.2782, 0.9252, 0.3902], ["O", 0.3914, 0.7685, 0.3284], ["Sc", 0.8911, 0.62, 0.719], ["O", 0.133, 0.9899, 0.5714], ["O", 0.7604, 0.9806, 0.2602], ["Sc", 0.134, 0.839, 0.513], ["Sc", 0.6834, 0.7308, 0.6849], ["O", 0.5901, 0.5379, 0.5212], ["Sc", 0.3397, 0.7758, 0.5992], ["O", 0.7173, 0.0721, 0.4568], ["O", 0.2797, 0.583, 0.5557], ["O", 0.3074, 0.156, 0.6668], ["O", 0.3042, 0.4141, 0.6593], ["O", 0.45, 0.074, 0.2886], ["Sc", 0.0715, 0.2618, 0.7911], ["Sc", 0.6576, 0.8812, 0.4208], ["Sc", 0.6804, 0.2352, 0.7658], ["O", 0.594, 0.57, 0.6331], ["Sc", 0.5699, 0.5134, 0.425], ["O", 0.4091, 0.9737, 0.6334], ["O", 0.6945, 0.6905, 0.2867], ["O", 0.0279, 0.0922, 0.2982], ["Sc", 0.9931, 0.5832, 0.5857], ["Sc", 0.3656, 0.4902, 0.7344], ["O", 0.4416, 0.637, 0.2567], ["O", 0.9512, 0.5358, 0.8839], ["O", 0.3539, 0.6993, 0.6682], ["O", 0.5531, 0.2605, 0.6055], ["O", 0.7046, 0.1049, 0.5789], ["O", 0.4038, 0.5448, 0.4593], ["O", 0.3803, 0.3274, 0.2721], ["Sc", 0.7443, 0.6215, 0.5778], ["O", 0.9161, 0.7426, 0.5313], ["Sc", 0.0356, 0.4873, 0.8291], ["Sc", 0.3705, 0.643, 0.3951], ["O", 0.5059, 0.1387, 0.7234], ["O", 0.9197, 0.0396, 0.5194], ["Sc", 0.4544, 0.2424, 0.3249], ["O", 0.6659, 0.0185, 0.7733], ["Sc", 0.9996, 0.8592, 0.6285], ["Sc", 0.4862, 0.646, 0.5255], ["Sc", 0.2019, 0.2983, 0.3101], ["Sc", 0.5962, 0.8, 0.2957], ["O", 0.7912, 0.4673, 0.5496], ["Sc", 0.0692, 0.0199, 0.3787], ["Sc", 0.3386, 0.0896, 0.5887], ["O", 0.0181, 0.2553, 0.7082], ["O", 0.5296, 0.6862, 0.7405], ["Sc", 0.4992, 0.5198, 0.2967], ["Sc", 0.0983, 0.7611, 0.3703], ["O", 0.5696, 0.7013, 0.3744], ["Sc", 0.1542, 0.2039, 0.6753], ["O", 0.1128, 0.6377, 0.3162], ["Sc", 0.0248, 0.4578, 0.3524], ["O", 0.1668, 0.5339, 0.4126], ["Sc", 0.1654, 0.4398, 0.6132], ["O", 0.4905, 0.4074, 0.7233], ["O", 0.1255, 0.3097, 0.49], ["O", 0.9905, 0.8337, 0.3353], ["O", 0.6506, 0.9708, 0.3486], ["O", 0.0698, 0.2277, 0.383], ["Sc", 0.1969, 0.6553, 0.723], ["Sc", 0.2992, 0.9692, 0.7114], ["O", 0.3455, 0.4509, 0.36], ["O", 0.8997, 0.334, 0.4668], ["Sc", 0.8802, 0.8575, 0.4766], ["Sc", 0.7369, 0.9392, 0.5715], ["Sc", 0.8388, 0.0673, 0.7168], ["Sc", 0.7111, 0.2573, 0.4204], ["O", 0.6899, 0.4197, 0.4473], ["O", 0.9505, 0.0594, 0.7836], ["O", 0.0228, 0.5943, 0.7645], ["O", 0.8425, 0.2629, 0.3559], ["O", 0.7665, 0.1955, 0.6928], ["O", 0.2391, 0.7608, 0.2225], ["O", 0.2252, 0.0381, 0.7697], ["O", 0.4677, 0.8453, 0.4388], ["Sc", 0.2574, 0.3224, 0.4299], ["Sc", 0.9354, 0.1683, 0.4531], ["O", 0.5202, 0.1536, 0.3888], ["Sc", 0.3406, 0.1009, 0.4358], ["O", 0.3525, 0.2586, 0.5577], ["O", 0.3394, 0.8399, 0.7504], ["O", 0.9207, 0.5744, 0.3841], ["O", 0.1695, 0.1131, 0.4572], ["O", 0.0587, 0.6318, 0.4981], ["O", 0.6777, 0.9112, 0.6732], ["O", 0.6089, 0.2004, 0.4992], ["O", 0.1981, 0.5058, 0.7664], ["O", 0.3445, 0.9923, 0.51], ["O", 0.6838, 0.8104, 0.5002], ["H", 0.16, 0.7625, 0.2349], ["H", 0.0111, 0.0253, 0.2706], ["H", 0.4061, 0.0298, 0.255], ["H", 0.808, 0.9736, 0.229], ["H", 0.9403, 0.5999, 0.9052], ["H", 0.6841, 0.9955, 0.809], ["H", 0.5818, 0.3293, 0.847], ["H", 0.0852, 0.3281, 0.9003]]}, "structure_after_r2scan": {"lattice_angstrom": [[11.424, 0.0, 0.0], [-5.712, 9.894, 0.0], [0.0, 0.0, 24.408]], "sites_fractional": [["W", 0.2522, 0.7773, 0.0691], ["Se", 0.9179, 0.4424, 0.001], ["Se", 0.9181, 0.4437, 0.1383], ["W", 0.4185, 0.1099, 0.0691], ["Se", 0.0848, 0.777, 0.001], ["Se", 0.0849, 0.7767, 0.1371], ["W", 0.2528, 0.2768, 0.0699], ["Se", 0.9178, 0.9434, 0.0012], ["Se", 0.9184, 0.9431, 0.1379], ["W", 0.4184, 0.6095, 0.0696], ["Se", 0.0852, 0.2765, 0.002], ["Se", 0.0852, 0.2764, 0.1382], ["W", 0.5856, 0.944, 0.0688], ["Se", 0.2514, 0.6093, 0.0011], ["Se", 0.2513, 0.6102, 0.1374], ["W", 0.5849, 0.4437, 0.0696], ["Se", 0.2518, 0.1105, 0.0009], ["Se", 0.2522, 0.1096, 0.1382], ["W", 0.7515, 0.7763, 0.0696], ["Se", 0.4183, 0.4433, 0.0011], ["Se", 0.4189, 0.4439, 0.1384], ["W", 0.9177, 0.1098, 0.0697], ["Se", 0.585, 0.776, 0.001], ["Se", 0.5847, 0.7771, 0.1378], ["W", 0.752, 0.2771, 0.0696], ["Se", 0.4186, 0.9436, 0.0003], ["Se", 0.4195, 0.9439, 0.137], ["W", 0.9178, 0.6093, 0.0692], ["Se", 0.5855, 0.2773, 0.0011], ["Se", 0.5844, 0.2765, 0.138], ["W", 0.0851, 0.9439, 0.0693], ["Se", 0.7514, 0.61, 0.0009], ["Se", 0.752, 0.6099, 0.1381], ["W", 0.0841, 0.4431, 0.0697], ["Se", 0.7525, 0.1111, 0.0008], ["Se", 0.7509, 0.1102, 0.1379], ["O", 0.0249, 0.8275, 0.4388], ["Sc", 0.4398, 0.3466, 0.6409], ["Sc", 0.1142, 0.1382, 0.5357], ["O", 0.7539, 0.3898, 0.724], ["Sc", 0.7799, 0.2678, 0.5375], ["O", 0.0905, 0.3374, 0.8627], ["O", 0.9752, 0.9824, 0.679], ["O", 0.139, 0.7461, 0.5871], ["Sc", 0.536, 0.3198, 0.5158], ["O", 0.4126, 0.2917, 0.4469], ["Sc", 0.7858, 0.6411, 0.3407], ["O", 0.0744, 0.8066, 0.6962], ["O", 0.8123, 0.7291, 0.7333], ["O", 0.5281, 0.2409, 0.8163], ["O", 0.2556, 0.1453, 0.3588], ["O", 0.5832, 0.4325, 0.3431], ["Sc", 0.4857, 0.8172, 0.7221], ["O", 0.7531, 0.6577, 0.4226], ["Sc", 0.9991, 0.9098, 0.7505], ["Sc", 0.831, 0.0775, 0.3284], ["Sc", 0.4354, 0.938, 0.3523], ["Sc", 0.3735, 0.2096, 0.7599], ["Sc", 0.2487, 0.6285, 0.2668], ["Sc", 0.8509, 0.5606, 0.4598], ["O", 0.7798, 0.7955, 0.6073], ["O", 0.1233, 0.4111, 0.2892], ["O", 0.0477, 0.5024, 0.6569], ["O", 0.0782, 0.2158, 0.602], ["O", 0.9769, 0.3862, 0.5637], ["Sc", 0.5807, 0.1154, 0.6432], ["O", 0.4986, 0.819, 0.5552], ["O", 0.8889, 0.2943, 0.7927], ["Sc", 0.0898, 0.4612, 0.4881], ["Sc", 0.9173, 0.3575, 0.7127], ["O", 0.8558, 0.9607, 0.4023], ["O", 0.2246, 0.268, 0.7616], ["Sc", 0.517, 0.9721, 0.4995], ["O", 0.8666, 0.6194, 0.6344], ["O", 0.2612, 0.9039, 0.3876], ["O", 0.3728, 0.7452, 0.3288], ["Sc", 0.8656, 0.5916, 0.7164], ["O", 0.114, 0.9668, 0.5695], ["O", 0.7421, 0.9583, 0.2583], ["Sc", 0.1141, 0.8161, 0.5108], ["Sc", 0.6614, 0.7071, 0.6821], ["O", 0.5716, 0.5161, 0.5178], ["Sc", 0.3214, 0.7548, 0.5965], ["O", 0.6989, 0.0491, 0.4551], ["O", 0.2601, 0.5611, 0.5535], ["O", 0.2879, 0.1351, 0.6646], ["O", 0.2818, 0.3913, 0.6575], ["O", 0.4291, 0.0517, 0.2852], ["Sc", 0.0425, 0.2268, 0.7921], ["Sc", 0.6383, 0.8588, 0.4185], ["Sc", 0.6596, 0.2103, 0.7646], ["O", 0.5724, 0.5481, 0.6295], ["Sc", 0.5511, 0.4917, 0.4216], ["O", 0.3899, 0.9532, 0.6309], ["O", 0.6765, 0.6701, 0.2846], ["O", 0.0097, 0.0728, 0.2957], ["Sc", 0.9723, 0.5587, 0.5836], ["Sc", 0.3431, 0.4693, 0.7326], ["O", 0.4248, 0.6207, 0.2547], ["O", 0.0522, 0.5901, 0.8854], ["O", 0.3336, 0.6791, 0.666], ["O", 0.533, 0.2386, 0.603], ["O", 0.6852, 0.0826, 0.5767], ["O", 0.3821, 0.5201, 0.4576], ["O", 0.3599, 0.3079, 0.2696], ["Sc", 0.7251, 0.6002, 0.5746], ["O", 0.8975, 0.7226, 0.5291], ["Sc", 0.043, 0.4775, 0.8259], ["Sc", 0.351, 0.6208, 0.3935], ["O", 0.4859, 0.1178, 0.7214], ["O", 0.9009, 0.0166, 0.5162], ["Sc", 0.4342, 0.2196, 0.3204], ["O", 0.6452, 0.9962, 0.7718], ["Sc", 0.9796, 0.8355, 0.6263], ["Sc", 0.4665, 0.6234, 0.5231], ["Sc", 0.1832, 0.2794, 0.3077], ["Sc", 0.58, 0.7796, 0.2936], ["O", 0.7712, 0.4447, 0.5468], ["Sc", 0.0517, 0.9992, 0.3755], ["Sc", 0.3197, 0.0681, 0.5859], ["O", 0.9972, 0.2304, 0.7087], ["O", 0.5089, 0.6627, 0.7381], ["Sc", 0.4795, 0.4998, 0.2949], ["Sc", 0.0817, 0.7407, 0.3666], ["O", 0.5508, 0.6775, 0.3725], ["Sc", 0.1335, 0.1813, 0.6746], ["O", 0.0913, 0.6201, 0.309], ["Sc", 0.0076, 0.4403, 0.3474], ["O", 0.1461, 0.5153, 0.4091], ["Sc", 0.1437, 0.4157, 0.6103], ["O", 0.4681, 0.3854, 0.7211], ["O", 0.1057, 0.287, 0.4876], ["O", 0.9729, 0.8138, 0.3327], ["O", 0.6316, 0.95, 0.3469], ["O", 0.0533, 0.2065, 0.3807], ["Sc", 0.1739, 0.6406, 0.7186], ["Sc", 0.2802, 0.951, 0.7084], ["O", 0.329, 0.4289, 0.3588], ["O", 0.881, 0.3125, 0.4642], ["Sc", 0.8619, 0.8343, 0.4725], ["Sc", 0.7201, 0.9179, 0.5668], ["Sc", 0.8164, 0.0419, 0.7144], ["Sc", 0.6925, 0.2368, 0.4173], ["O", 0.6721, 0.3982, 0.444], ["O", 0.9245, 0.0279, 0.7818], ["O", 0.9977, 0.5645, 0.761], ["O", 0.8272, 0.2422, 0.354], ["O", 0.7468, 0.1724, 0.6921], ["O", 0.268, 0.8009, 0.2333], ["O", 0.2024, 0.0179, 0.7662], ["O", 0.4496, 0.8208, 0.4382], ["Sc", 0.24, 0.3005, 0.4278], ["Sc", 0.9168, 0.1469, 0.45], ["O", 0.5019, 0.1325, 0.3861], ["Sc", 0.3231, 0.0793, 0.4329], ["O", 0.3323, 0.2365, 0.5553], ["O", 0.3194, 0.8212, 0.7473], ["O", 0.9052, 0.5537, 0.381], ["O", 0.1506, 0.0898, 0.4548], ["O", 0.0382, 0.6086, 0.4967], ["O", 0.6562, 0.8876, 0.6721], ["O", 0.59, 0.1788, 0.4962], ["O", 0.1858, 0.4981, 0.7647], ["O", 0.3252, 0.9695, 0.508], ["O", 0.6654, 0.7869, 0.4972], ["H", 0.1827, 0.7965, 0.2402], ["H", 0.9947, 0.0077, 0.2674], ["H", 0.3782, 0.9869, 0.256], ["H", 0.7941, 0.9506, 0.2289], ["H", 0.0712, 0.6766, 0.8989], ["H", 0.6636, 0.9738, 0.8077], ["H", 0.5542, 0.297, 0.8484], ["H", 0.1286, 0.3457, 0.8989]]}, "definitions": "The barrier for holes is the channel's valence edge less the insulator's, and that for electrons is the insulator's conduction edge less the channel's. By our own rule, the glass's valence edge passes over one filled level for every 20 anions, which in oxides usually puts it 0.2 to 0.7 eV under the highest, and with nitrogen can put it further. Its conduction edge passes over up to as many empty levels that are spread over fewer than ten atoms.", "run_times": ["r²SCAN and HSE06 on the channel in our DFT code, 2 runs (3 to 12 atoms): 24 to 45 s each on 16 vCPUs (AMD EPYC, Intel Xeon).", "melt, quench and vibrations of the glass with PET-MAD, 6 runs (105 atoms): 959 to 2,937 s each on 4 vCPUs (AMD EPYC, Intel Xeon).", "r²SCAN relaxation of the glass in our DFT code, 6 runs (105 atoms): 75 to 466 s each on 16 vCPUs (AMD EPYC, Intel Xeon).", "levels of the glass in our DFT code, once with HSE06 and twice with dielectric-dependent PBE0, 6 runs (105 atoms): 253 to 497 s each on 16 vCPUs (AMD EPYC).", "melt and quench of the film with PET-MAD, 16 runs (137 atoms): 1,564 to 3,142 s each on 4 vCPUs (AMD EPYC).", "relaxation of the sheet on the film with PET-MAD and D3, 16 runs (173 atoms): 366 to 597 s each on 4 vCPUs (AMD EPYC, Intel Xeon).", "r²SCAN+rVV10 relaxation of the stack in our DFT code, 16 runs (173 atoms): 78 to 291 s each on 16 vCPUs (AMD EPYC, Intel Xeon)."]}